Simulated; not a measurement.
{"formula": "Zn16Al13", "space_group": "I-43m", "property": "electric field gradients and quadrupole couplings", "method": {"name": "r²SCAN", "program": "dft", "known_error": "In our tests on 74 crystals, 83 quadrupole couplings of various elements lay typically 10% from the measured ones, and within 25% four times in five, though small ones can be far off."}, "notes": ["The gradients are for atoms at rest. Vzz is the tensor's principal value of largest size. A coupling is the size of eQVzz/h, for the isotope's tabulated quadrupole moment Q (Stone, IAEA, INDC(NDS)-0833, 2021). A site's number counts its element's sites in the structure's order."], "caution": "Some of these results are doubtful; see the notes after them.", "structure": {"cell": {"a": 9.716}, "sites": [["Zn", "8c", 0.1622, 0.1622, 0.1622], ["Zn", "24g", 0.1368, 0.1368, 0.4436], ["Al", "2a", 0, 0, 0], ["Al", "24g", 0.0976, 0.0976, 0.709]], "relaxed_in": "r²SCAN", "starting_structure": "a guess, made by putting other elements into another crystal's structure, and relaxing or resizing it with learned potentials"}, "values": {"sites": {"Zn1": {"Vzz_1e21_V_per_m2": null}, "Zn2": {"Vzz_1e21_V_per_m2": -2.17, "asymmetry": 0.93, "isotope": "67Zn", "quadrupole_coupling_size_MHz": 6.41, "highest_NQR_line_MHz": 1.72}, "Al1": {"Vzz_1e21_V_per_m2": 0.0}, "Al2": {"Vzz_1e21_V_per_m2": -1.02, "asymmetry": 0.49, "Vzz_axis": "at 41° to its shortest bond (to Zn)", "isotope": "27Al", "quadrupole_coupling_size_MHz": 3.61, "highest_NQR_line_MHz": 1.04}}}, "ground_state": {"method": "r²SCAN", "program": "dft", "energy_above_hull_meV_per_atom": 103, "magnetic_order": "none"}, "notes_on_the_results": {"notes": ["In 10²¹ V/m², Vzz comes out as −0.5 (asymmetry 0.00) at Zn1. That isn't given as a value, since it changes much with the k-points.", "At Al2, a coarser mesh of k-points changes the gradient by 8%.", "By Löwdin's projections, Al2's p orbital along the axis of Vzz holds 0.92 electrons, and the two across it 0.98 each on average. These counts move charge from anions to cations, so they compare only between sites with like neighbours, and to about 0.03 electron. In our tests an imbalance of under 0.2 electron followed the gradient poorly.", "At Zn2, a coarser mesh of k-points may change the gradient by up to a quarter, or by 0.04 × 10²¹ V/m² where it is small.", "Where the asymmetry is near 1, Vzz's sign and axis say little."]}, "run_times": {"this_property": ["r²SCAN single point with electric field gradients (29 atoms, 6×6×6 k-mesh): 12 s on 16 vCPUs (Intel Xeon).", "r²SCAN single point with electric field gradients (29 atoms, 5×5×5 k-mesh): 39 s on 4 vCPUs (Intel Xeon).", "r²SCAN single point (29 atoms, 6×6×6 k-mesh): 24 s on 16 vCPUs (Intel Xeon).", "Together these used 12 vCPU-minutes."]}}